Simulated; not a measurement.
{"material": "amorphous SiO₂/largely crystalline HfO₂ with an oxide layer of 75% Mo and 25% Dy", "family": "dipole layers between amorphous silica and largely crystalline hafnia", "design": {"dopant": "Mo", "codopant": "Dy", "share": 25}, "added_cations_1e14_per_cm2": {"Dy": 1.81, "Mo": 5.44}, "method": "Learned potentials made this structure. NEP89 quenched the two films, and PET-MAD relaxed them, and then, with every mass set to 25 u, melted the middle of the stack at 5000 K, held it at 3200 K for 4.5 ps, cooled it to 1400 K in 9 ps and then to 100 K, and relaxed it. r²SCAN in our DFT code at 500 eV (PAW, Γ point, dipole correction) then relaxed it for up to 12 steps, towards 0.12 eV/Å. Atoms tagged 0 stayed where the potentials put them, and those tagged 2 moved as one body. The undoped stacks' and crystalline oxides' values were calculated beforehand in our DFT code, with the same PAW files. A threshold shift is the vacuum step of a blank, which is the same stack with a layer of HfO₂, less this stack's. The learned potential is poor for open 4f shells, so it melted Y in place of Dy, and only the DFT relaxation tells the two apart. There Dy is trivalent, with its 4f electrons held in the core, so their levels are left out of the gap.", "check_against_measurements": "This method missed its check: for six elements, differences between mean shifts were 0.32 V off, where 0.25 was allowed and predicting no change gives 0.44. That supports a large change's direction, and not its size. The other quantities are unchecked. Measured with Dy alone, in other stacks: about −0.25 V from a 1 nm cap, of which an unknown share reached the interface (Van Elshocht et al., Journal of Vacuum Science and Technology B 27, 209, 2009). No measured shift was compared for Mo.", "limits": "There is no silicon channel, gate metal or fixed charge, and the layer was put at the interface by hand. The potentials have no explicit long-range electrostatics. PET-MAD's energies favour large dipoles more than r²SCAN's do, so it probably exaggerates differences between layers. The slab's free faces can set its gap. The melt's height is fixed by an assumed volume for each oxide, which the added thickness mostly repeats.", "note": "This is one small glass. Its step scatters from glass to glass by 0.6 to 1.2 V, depending on the layer, so only the mean of many is a prediction. A state's shares are as our DFT code divides it among the atoms, and another division would give other shares.", "caution": "Some of these results are doubtful; see the notes after them.", "zero_of_the_shifts": "The blank only adds HfO₂ to HfO₂, which should shift nothing, yet its vacuum step lies 0.26 ± 0.05 V from that of the stack with no layer, for an unknown cause. So the zero of these shifts is unsure by about that much, and those from the blank were mostly more negative than the measured ones. This layer's mean shift is negative from the blank and positive from the stack with no layer, so the calculation doesn't show which way it moves a threshold.", "threshold_shift_of_all_cells_V": {"mean": -0.153, "standard_error": 0.077, "cells": 123, "mean_from_the_stack_with_no_layer": 0.105}, "r2SCAN": {"vacuum_step_hafnia_less_silica_eV": -1.286, "slab_gap_eV": 2.119, "highest_filled_state_shares": {"Si": 0.0, "O": 0.95, "Hf": 0.05, "Dy": 0.0, "Mo": 0.0}, "lowest_empty_state_shares": {"Si": 0.0, "O": 0.39, "Hf": 0.01, "Dy": 0.01, "Mo": 0.59}, "threshold_shift_V": -0.554, "largest_force_left_eV_per_angstrom": 0.113, "dopants": {"Dy": {"effective_coordination_number": 5.42, "oxygen_bond_angstrom": 2.247, "share_of_its_oxygens_on_Si": 0.08, "share_of_its_oxygens_on_Hf": 0.5}, "Mo": {"effective_coordination_number": 3.82, "oxygen_bond_angstrom": 1.785, "share_of_its_oxygens_on_Si": 0.05, "share_of_its_oxygens_on_Hf": 0.32}}, "Si_O_Si_bridges": 47, "oxygens_on_one_Si": 2, "O_O_bonds": 0}, "structure_from_the_learned_potentials": {"cell_angstrom": [10.5, 10.5, 31.0], "elements": "Si O O O O Si Si O O O Si O Si O O Si Si O Si Si O O O O O O O Si O O Si O O O O O O O Si O Si Si O O Si O Si O O O O Si O O O O Si O O O Si O O Si O O Si O O Si Si Si O O O O Hf O O Hf Hf O O O O O Hf O O O O O Hf O O O Hf O O O O O O Hf O O Hf Hf Hf O O O O O Hf O O Hf Hf Hf O O Hf O O Hf O O O O Hf Hf O O Hf O Hf O Hf Hf O Hf Hf O O Dy Dy O Mo Mo O O O O O O O Mo O O O O Mo O O O O O Mo O O O Mo", "tags": "11111010010010001101010101001101001111001001101010010010000111100101101111211121121112111212112221221111212212122111111222222121212211222212222211111111111111111111111111111", "positions_angstrom": [[8.357, 2.815, 13.935], [6.944, 7.976, 12.432], [2.061, 8.376, 11.55], [8.521, 10.002, 12.685], [9.153, 3.532, 10.613], [1.683, 9.349, 6.195], [9.165, 6.912, 9.887], [3.358, 4.165, 8.79], [4.925, 0.256, 5.952], [8.797, 8.297, 10.677], [9.61, 0.079, 6.379], [5.833, 0.377, 8.419], [3.434, 1.963, 11.697], [0.012, 7.313, 9.071], [5.95, 8.423, 5.623], [5.747, 9.278, 8.689], [8.445, 2.128, 10.276], [2.47, 3.182, 12.159], [7.364, 8.308, 6.467], [6.219, 1.407, 12.424], [2.105, 6.207, 8.038], [2.621, 5.901, 12.514], [8.967, 1.576, 6.201], [9.56, 1.854, 13.34], [4.511, 8.769, 7.744], [5.625, 8.926, 10.242], [7.072, 8.589, 8.05], [4.584, 9.181, 6.15], [9.503, 1.012, 10.786], [2.934, 0.452, 12.026], [1.116, 0.447, 8.5], [4.836, 2.234, 12.419], [8.209, 4.13, 6.891], [3.106, 8.949, 5.472], [9.468, 7.655, 13.351], [0.293, 4.487, 12.605], [7.069, 1.825, 11.089], [5.782, 10.341, 12.434], [8.014, 2.541, 7.123], [8.266, 6.064, 8.792], [8.48, 8.434, 12.284], [0.682, 6.831, 7.666], [0.907, 7.991, 6.588], [0.548, 10.276, 12.49], [5.686, 8.829, 11.872], [1.533, 2.036, 8.485], [9.671, 0.582, 12.349], [8.243, 2.182, 8.695], [1.527, 4.949, 10.376], [2.145, 10.183, 7.507], [6.48, 2.259, 6.715], [1.764, 9.967, 11.48], [10.131, 0.107, 7.936], [10.202, 5.732, 7.01], [7.014, 1.9, 13.749], [7.892, 6.78, 6.298], [8.597, 5.654, 7.242], [3.987, 2.076, 7.525], [8.492, 9.428, 6.059], [9.24, 5.98, 11.198], [1.759, 4.622, 11.961], [3.568, 6.565, 10.202], [2.114, 4.083, 16.182], [5.31, 1.259, 7.156], [0.48, 10.253, 5.501], [3.611, 1.958, 10.098], [3.064, 2.584, 8.723], [1.376, 10.335, 9.963], [4.428, 7.936, 12.346], [2.675, 5.5, 9.358], [3.172, 7.193, 11.671], [9.35, 4.527, 11.857], [1.992, 0.261, 19.79], [5.474, 8.295, 19.982], [1.939, 9.351, 23.715], [1.207, 1.404, 17.025], [7.161, 9.462, 20.24], [3.663, 7.997, 21.68], [8.938, 9.351, 23.713], [3.736, 9.426, 20.224], [1.921, 6.899, 21.392], [3.689, 9.025, 25.527], [1.921, 5.457, 19.962], [0.261, 2.738, 21.506], [0.212, 0.235, 21.818], [1.935, 1.379, 23.513], [0.128, 4.25, 20.148], [0.118, 5.468, 21.824], [3.63, 2.797, 21.467], [5.438, 4.1, 23.713], [7.099, 2.762, 21.552], [8.939, 4.103, 23.716], [5.472, 6.918, 21.459], [7.218, 8.002, 21.739], [3.688, 1.332, 25.467], [0.187, 6.584, 25.478], [3.69, 10.464, 23.997], [5.987, 1.46, 17.086], [7.189, 6.583, 25.473], [1.94, 4.103, 23.712], [0.186, 7.983, 21.65], [7.189, 0.261, 21.852], [3.65, 0.247, 21.857], [5.381, 1.654, 21.364], [0.191, 3.773, 25.526], [8.896, 8.306, 19.9], [5.438, 7.879, 25.103], [0.187, 10.466, 23.998], [7.18, 4.247, 20.156], [7.187, 3.774, 25.528], [8.923, 5.53, 19.74], [0.188, 9.027, 25.526], [8.936, 1.38, 23.516], [5.374, 3.061, 19.609], [3.724, 4.396, 20.152], [6.951, 4.141, 17.953], [5.388, 0.296, 19.945], [8.914, 1.645, 21.35], [8.923, 6.87, 21.371], [8.938, 7.88, 25.104], [8.94, 6.631, 23.519], [3.69, 6.583, 25.475], [5.438, 2.628, 25.103], [5.436, 1.378, 23.517], [0.188, 1.333, 25.47], [1.951, 1.564, 21.334], [7.186, 9.024, 25.528], [10.471, 9.553, 18.09], [5.436, 6.626, 23.52], [7.08, 9.709, 18.093], [8.938, 2.628, 25.102], [1.937, 7.88, 25.107], [8.92, 0.289, 19.882], [7.27, 5.466, 21.839], [0.189, 5.218, 24.004], [5.439, 9.35, 23.711], [3.689, 5.217, 24.002], [7.189, 1.332, 25.474], [0.156, 9.435, 20.202], [7.189, 5.215, 24.001], [1.937, 6.631, 23.522], [1.938, 2.628, 25.099], [7.19, 10.466, 24.0], [3.688, 3.774, 25.527], [1.936, 2.98, 19.531], [8.926, 4.593, 17.024], [1.976, 9.538, 17.227], [4.051, 9.28, 18.079], [3.005, 5.774, 16.565], [1.819, 2.89, 17.596], [4.086, 6.306, 15.405], [0.842, 8.857, 15.449], [0.29, 4.001, 17.995], [1.938, 8.31, 19.817], [8.797, 9.333, 15.885], [8.244, 4.139, 12.961], [5.84, 9.199, 15.742], [10.358, 7.46, 14.992], [3.676, 0.202, 16.046], [8.858, 1.269, 17.116], [5.467, 5.513, 20.033], [2.201, 7.179, 17.219], [5.438, 3.155, 17.423], [3.677, 5.492, 21.863], [5.233, 3.778, 15.881], [1.109, 6.304, 14.82], [8.899, 3.069, 19.852], [3.936, 4.968, 17.947], [8.784, 10.108, 17.418], [9.361, 6.623, 16.225], [8.624, 3.384, 15.39], [3.613, 2.46, 17.657], [5.136, 10.199, 16.883]]}, "structure_after_r2SCAN": {"cell_angstrom": [10.5, 10.5, 31.0], "elements": "Si O O O O Si Si O O O Si O Si O O Si Si O Si Si O O O O O O O Si O O Si O O O O O O O Si O Si Si O O Si O Si O O O O Si O O O O Si O O O Si O O Si O O Si O O Si Si Si O O O O Hf O O Hf Hf O O O O O Hf O O O O O Hf O O O Hf O O O O O O Hf O O Hf Hf Hf O O O O O Hf O O Hf Hf Hf O O Hf O O Hf O O O O Hf Hf O O Hf O Hf O Hf Hf O Hf Hf O O Dy Dy O Mo Mo O O O O O O O Mo O O O O Mo O O O O O Mo O O O Mo", "tags": "11111010010010001101010101001101001111001001101010010010000111100101101111211121121112111212112221221111212212122111111222222121212211222212222211111111111111111111111111111", "positions_angstrom": [[8.291, 2.759, 13.938], [6.849, 7.924, 12.406], [2.007, 8.374, 11.516], [8.506, 9.878, 12.774], [9.18, 3.42, 10.657], [1.683, 9.349, 6.195], [9.174, 6.877, 9.888], [3.358, 4.165, 8.79], [4.925, 0.256, 5.952], [8.769, 8.234, 10.706], [9.61, 0.079, 6.379], [5.833, 0.377, 8.419], [3.39, 1.958, 11.691], [0.012, 7.313, 9.071], [5.95, 8.423, 5.623], [5.747, 9.278, 8.689], [8.398, 2.067, 10.278], [2.445, 3.192, 12.137], [7.364, 8.308, 6.467], [6.157, 1.399, 12.392], [2.105, 6.207, 8.038], [2.539, 5.926, 12.529], [8.967, 1.576, 6.201], [9.492, 1.787, 13.354], [4.511, 8.769, 7.744], [5.582, 8.903, 10.231], [7.072, 8.589, 8.05], [4.584, 9.181, 6.15], [9.369, 0.885, 10.814], [2.882, 0.453, 12.028], [1.116, 0.447, 8.5], [4.781, 2.226, 12.428], [8.209, 4.13, 6.891], [3.106, 8.949, 5.472], [9.28, 7.426, 13.34], [0.273, 4.454, 12.607], [6.987, 1.838, 11.054], [5.75, 10.328, 12.399], [8.014, 2.541, 7.123], [8.266, 6.064, 8.792], [8.391, 8.345, 12.292], [0.682, 6.831, 7.666], [0.907, 7.991, 6.588], [0.507, 10.248, 12.502], [5.618, 8.817, 11.856], [1.533, 2.036, 8.485], [9.6, 0.5, 12.382], [8.243, 2.182, 8.695], [1.511, 4.956, 10.366], [2.145, 10.183, 7.507], [6.48, 2.259, 6.715], [1.716, 9.966, 11.481], [10.131, 0.107, 7.936], [10.202, 5.732, 7.01], [6.955, 1.855, 13.717], [7.892, 6.78, 6.298], [8.597, 5.654, 7.242], [3.987, 2.076, 7.525], [8.492, 9.428, 6.059], [9.239, 5.897, 11.16], [1.726, 4.625, 11.952], [3.554, 6.553, 10.227], [1.532, 3.72, 16.092], [5.31, 1.259, 7.156], [0.48, 10.253, 5.501], [3.601, 1.948, 10.097], [3.064, 2.584, 8.723], [1.333, 10.352, 9.971], [4.349, 7.96, 12.359], [2.675, 5.5, 9.358], [3.113, 7.198, 11.674], [9.336, 4.463, 11.859], [1.412, -0.102, 19.625], [4.863, 7.902, 19.899], [1.314, 8.967, 23.616], [0.572, 1.081, 16.92], [6.537, 9.08, 20.155], [3.05, 7.605, 21.6], [8.312, 8.967, 23.614], [3.138, 9.032, 20.16], [1.303, 6.522, 21.304], [3.064, 8.641, 25.428], [1.31, 5.096, 19.872], [-0.348, 2.343, 21.42], [-0.393, -0.155, 21.703], [1.31, 0.995, 23.414], [-0.472, 3.853, 20.068], [-0.518, 5.08, 21.72], [2.999, 2.409, 21.372], [4.813, 3.716, 23.614], [6.482, 2.377, 21.475], [8.314, 3.719, 23.618], [4.855, 6.52, 21.363], [6.605, 7.616, 21.644], [3.063, 0.948, 25.369], [-0.438, 6.2, 25.379], [3.065, 10.08, 23.898], [5.352, 1.127, 17.015], [6.563, 6.199, 25.374], [1.314, 3.719, 23.613], [-0.45, 7.589, 21.555], [6.573, -0.121, 21.759], [3.017, -0.136, 21.757], [4.763, 1.278, 21.276], [-0.434, 3.389, 25.428], [8.271, 7.914, 19.792], [4.813, 7.495, 25.004], [-0.438, 10.082, 23.899], [6.542, 3.843, 20.068], [6.562, 3.39, 25.43], [8.298, 5.151, 19.595], [-0.438, 8.643, 25.428], [8.311, 0.996, 23.418], [4.768, 2.673, 19.544], [3.096, 4.007, 20.058], [6.314, 3.786, 17.848], [4.783, -0.088, 19.868], [8.293, 1.265, 21.263], [8.296, 6.474, 21.263], [8.312, 7.496, 25.005], [8.314, 6.247, 23.42], [3.064, 6.199, 25.376], [4.812, 2.244, 25.004], [4.811, 0.994, 23.418], [-0.437, 0.949, 25.371], [1.336, 1.174, 21.217], [6.561, 8.64, 25.429], [9.849, 9.226, 18.018], [4.811, 6.242, 23.421], [6.467, 9.366, 18.001], [8.313, 2.244, 25.004], [1.312, 7.496, 25.008], [8.289, -0.092, 19.788], [6.651, 5.077, 21.729], [-0.436, 4.834, 23.905], [4.814, 8.966, 23.612], [3.064, 4.833, 23.903], [6.564, 0.948, 25.375], [-0.489, 9.037, 20.117], [6.564, 4.831, 23.902], [1.312, 6.247, 23.423], [1.313, 2.244, 25.0], [6.564, 10.082, 23.901], [3.063, 3.39, 25.428], [1.307, 2.616, 19.443], [8.337, 4.448, 17.114], [1.42, 9.361, 17.318], [3.494, 8.912, 18.031], [2.403, 5.484, 16.478], [1.207, 2.57, 17.478], [3.588, 5.989, 15.418], [0.355, 8.573, 15.515], [-0.304, 3.701, 17.931], [1.317, 7.957, 19.75], [8.22, 9.121, 15.802], [8.231, 4.099, 12.974], [5.235, 8.852, 15.655], [10.003, 7.141, 15.021], [3.086, -0.139, 16.026], [8.204, 1.008, 17.089], [4.84, 5.128, 19.928], [1.744, 6.901, 17.233], [4.789, 2.822, 17.324], [3.059, 5.103, 21.764], [4.617, 3.402, 15.764], [0.795, 5.972, 14.967], [8.284, 2.692, 19.781], [3.307, 4.553, 17.849], [8.176, 9.84, 17.354], [8.907, 6.42, 16.216], [8.464, 3.292, 15.415], [2.986, 2.07, 17.596], [4.56, 9.833, 16.829]]}, "notes_on_the_results": {"known_limit": "Where our DFT code holds a lanthanide's 4f shell in the core, it uses pslibrary's PAW files with an added f projector. That projector was set by agreement with VASP, so a repeat in VASP isn't wholly independent. "}, "run_times": ["melt and quench of 2 cells with the learned potential PET-MAD, 64 runs (173 atoms): 3,286 to 8,444 s each on 4 vCPUs (AMD EPYC, Intel Xeon).", "r²SCAN relaxation in our DFT code, 126 runs (173 atoms): 131 to 970 s each on 16 vCPUs (AMD EPYC, Intel Xeon).", "HSE06 single point in our DFT code, 4 runs (173 atoms): 811 to 1,374 s each on 16 vCPUs (AMD EPYC, Intel Xeon)."]}